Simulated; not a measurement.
{"film": "amorphous InGaZnO₄", "defect": "one added H", "method": "Plane-wave PAW DFT in VASP 6.6.1, with the potentials In_d, Ga_d_GW, Zn, O and H, at 450 eV, in a periodic amorphous cell of about 72 metal atoms, made self-consistent at the one k-point (¼, ¼, ¼). Each run begins with a rough one in PBEsol, which in a charged cell gives a BRMIX warning, as it starts from neutral atoms. Every run is a single point at a structure that r²SCAN relaxed in our DFT code, in a cell that a learned potential had quenched. A defect's structure is a minimum from a search about one site. It needn't be the lowest there, nor its charge the stable one. The cell has one defect for about 100 O, and a uniform background cancels any charge. Its O are matched to the perfect film's by the least movement, which also names any vacant site, and a distance from the defect is from the nearest of that site and its H. r²SCAN and LAK are meta-GGAs, and HSE06 is a screened hybrid. A quadrupole coupling, as NMR sees it, is C_Q = eQV_zz/h, where V_zz is the largest principal value in size of the electric field gradient at the nucleus, with the atoms at rest and no spin. η is that tensor's asymmetry, from 0 to 1, and near 1 the sign of C_Q means little. Q is 2.85783 for ²H, −25.58 for ¹⁷O, 772 for ¹¹⁵In, 107 for ⁷¹Ga and 122 for ⁶⁷Zn, in mb (Pyykkö, Mol. Phys. 116, 1328, 2018), the last good to 8%. The cores are frozen, so their polarisation is left out. The atoms described are any H, any hydroxyl's O, the nearest metal to any H on metal and, where electrons are trapped, the nearby metal or pair of metals whose spheres gain most s electrons in r²SCAN. Beside an H, those must also match the metals that hold the electrons in our DFT code. If that leaves no O or no metal, the most changed one is added, which is that within 4 Å whose 1s level the defect moves most, up or down. In, Ga and Zn count as bonded to O within 2.65, 2.35 and 2.5 Å, and to H within 2.45, 2.2 and 2.25, and H to O within 1.3.", "film's_making": "The film is modelled by 8 cubic, periodic and stoichiometric cells of 168 atoms, with no surface and no hydrogen of their own. A learned potential cooled each from a melt, at 10 K/ps from 1,900 to 700 K, at no pressure. r²SCAN relaxed the cells to zero pressure, though a cube keeps a shear stress of about 1 GPa, and aged them: it put a vacancy (neutral, and +2) or a proton at each O, or a hydride beside each metal atom, relaxed, undid that and relaxed again, and kept any form that was over 0.04 eV lower with no O–O or metal–metal bond. A wider search can still find lower ones. A sputtered or ALD film isn't made so, and its structure may differ.", "known_errors": "Against PySCF's r²SCAN with all electrons in 11 small molecules, the gradients at In, Ga and Zn were on average 10 to 12% too small with the usual potentials, and 2 to 4% with semicore ones, which free the next s and p shells. With either they were about 4% too small at O, and 3% too large at H. In four cells of amorphous InGaZnO₄, semicore potentials raised In's by 10%, Ga's by 9% and Zn's by 4%. No value here is corrected for that. In five defects' cells with the usual potentials, a cutoff of 600 eV or four k-points moved an element's in r²SCAN by under 1% on average. No larger cell was tried, and no second code has repeated a film.", "lab_check": "Against seven measured couplings of Zn, Ga and O in crystalline oxides and hydroxides, r²SCAN's median miss was 20%, which misses our bar of 15%, LAK's 20% and HSE06's 18%. r²SCAN's were 20 to 26% too small at three Ga, 43% at the one Zn, and up to 17% too large at three O. With semicore potentials, which we tried afterwards, its median miss was 18%. We found none at In or H, or in a film.", "series": "Quadrupole couplings: added H atoms in amorphous InGaZnO₄", "cell": {"name": "cell 7, site 153", "atoms_with_no_defect": "In24 Ga24 Zn24 O96", "side_Å": 12.85, "film's_density_g/cm³": 5.84}, "charge": "+1", "hydrogen_is": "a hydroxyl", "atoms_within_4_Å_of_the_defect_or_described_below,_by_their_numbers_in_this_cell,_xyz_in_Å": "H 168: 0.00 0.00 0.00; O 112: -0.37 -0.20 0.88; O 148: 1.80 0.75 -0.87; Zn 62: 0.51 2.08 -1.30; Ga 30: -2.25 0.36 1.12; In 3: 0.60 1.30 2.16; O 80: 0.48 -2.35 -1.00; Zn 63: 0.62 -2.25 1.21; O 153: 0.39 2.61 0.57; O 146: -2.62 -0.68 -0.69; In 23: 2.31 -1.19 -1.28; Zn 56: -1.43 -1.92 -1.65; O 77: 2.46 -1.51 0.85; O 74: -1.53 1.42 2.67; O 138: -1.09 2.33 -2.44; O 134: -1.02 -2.87 1.96; O 86: -3.19 1.70 0.28; O 132: 0.37 -0.16 3.77; O 97: 2.58 0.96 2.65; O 160: -3.16 -0.98 2.06; Zn 70: 3.38 1.82 -0.75; Ga 26: 3.53 -0.31 1.79", "about_this_form": ["The film doesn't go back once this defect is undone, so its changes include a lasting rearrangement."], "nuclei": [{"nucleus": "²H of atom 168", "is": "a hydroxyl's H", "neighbours_(and_how_many_O_each_metal_has)": "nearest O at 0.969 and 2.14 Å; its O has Ga at 1.98 Å (5 O), In at 2.20 Å (6 O), Zn at 2.30 Å (5 O)", "C_Q_MHz": {"r²SCAN": 0.288, "LAK": 0.288, "HSE06": 0.29}, "η": {"r²SCAN": 0.03, "LAK": 0.03, "HSE06": 0.03}}, {"nucleus": "¹⁷O of atom 112", "is": "a hydroxyl's O", "neighbours_(and_how_many_O_each_metal_has)": "Ga at 1.98 Å (5 O), In at 2.20 Å (6 O), Zn at 2.30 Å (5 O); H at 0.969 Å", "from_the_defect_Å": 0.97, "in_the_perfect_film": "Ga at 1.88 Å (5 O), Zn at 2.08 Å (4 O), In at 2.12 Å (5 O), Zn at 2.44 Å (5 O)", "moved_from_there_Å": 0.41, "in_the_perfect_film_in_r²SCAN": {"C_Q_MHz": -2.13, "η": 0.97}, "C_Q_MHz": {"r²SCAN": -6.16, "LAK": -6.44, "HSE06": -6.16}, "η": {"r²SCAN": 0.55, "LAK": 0.53, "HSE06": 0.55}}, {"nucleus": "⁶⁷Zn of atom 70", "is": "the most changed metal within 4 Å", "neighbours": "O at 1.88, 1.91, 1.98 and 2.22 Å; nearest metal Zn at 2.93 Å", "from_the_defect_Å": 3.91, "in_the_perfect_film": "O at 1.88, 1.91, 1.97 and 2.12 Å; nearest metal Ga at 2.91 Å", "moved_from_there_Å": 0.67, "in_the_perfect_film_in_r²SCAN": {"C_Q_MHz": 30.7, "η": 0.73}, "C_Q_MHz": {"r²SCAN": 35.2, "LAK": 35.8, "HSE06": 35.8}, "η": {"r²SCAN": 0.48, "LAK": 0.48, "HSE06": 0.51}}], "other_atoms_within_4_Å": {"columns": "the atom (and its neighbours), its distance from the defect in Å, C_Q in MHz in the perfect film in r²SCAN, the same here in r²SCAN, LAK and HSE06, and η here in r²SCAN", "rows": ["O 148 (InZn2) 2.14 4.96 4.72 4.39 4.92 0.07", "Zn 62 (4 O) 2.50 17.3 21.1 21.4 21.5 0.84", "Ga 30 (5 O) 2.54 19.4 -17.0 -17.3 -17.9 0.54", "In 3 (6 O, was 5 O) 2.60 289 364 361 384 0.42", "O 80 (InGaZn2) 2.60 1.75 2.03 1.97 2.10 0.23", "Zn 63 (5 O) 2.63 -27.5 30.7 31.4 31.1 0.87", "O 153 (InGaZn) 2.71 -3.22 4.40 4.08 4.61 0.49", "O 146 (In2GaZn) 2.80 -2.30 1.89 1.82 1.92 0.70", "In 23 (5 O) 2.89 -144 -132 -130 -143 0.06", "Zn 56 (4 O) 2.91 23.5 21.3 21.7 21.6 0.31", "O 77 (In2GaZn) 3.01 -2.38 -2.48 -2.34 -2.55 0.79", "O 74 (In2Ga2) 3.39 1.35 1.49 1.48 1.46 0.10", "O 138 (InGaZn2) 3.55 1.66 -1.21 -1.20 -1.18 0.26", "O 134 (InZn2) 3.62 5.78 6.25 5.94 6.43 0.65", "O 86 (InGaZn, was InGa2Zn) 3.63 -3.03 -3.09 -2.89 -3.27 0.19", "O 132 (InGaZn, was In2GaZn) 3.79 -1.95 -2.56 -2.42 -2.64 0.63", "O 97 (InGaZn2) 3.82 3.22 4.34 4.12 4.52 0.71", "O 160 (InGaZn) 3.90 -4.27 3.59 3.34 3.82 0.96", "Ga 26 (4 O) 3.97 15.4 -18.6 -18.6 -19.4 0.52"]}, "run_times": ["r²SCAN ground state, with core levels and field gradients, in VASP, 2 runs (168 to 169 atoms): 541 to 549 s each on 16 vCPUs (AMD EPYC).", "LAK ground state, with core levels and field gradients, in VASP (169 atoms): 941 s on 16 vCPUs (AMD EPYC).", "HSE06 ground state, with core levels and field gradients, in VASP (169 atoms): 3,163 s on 16 vCPUs (AMD EPYC)."]}